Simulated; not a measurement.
{"formula": "BiSnSe3", "space_group": "P2_1/m", "property": "relaxed structure and formation energy", "method": {"name": "r²SCAN+rVV10", "program": "dft", "known_error": "On compounds with a large volume per atom in our tests, it missed measured formation enthalpies by 0.06 eV per atom and volumes by 1.7% on average. Its competing phases and elements may have used any of our builds. Put on one zero, their energies agreed within 0.13 meV per atom in nine of ten, but about one magnetic run in fifty ended in another state."}, "notes": ["A learned potential took the relaxation's first steps, and DFT finished it. No distortion of lower symmetry was looked for, except any that an order of spins or orbitals brings, so the crystal may be unstable against one.", "The values with spin–orbit coupling rest on a further run, with no atom moved. All the others leave it out. In our tests on four compounds of Pb, formation energies lay 0.12 eV per atom below measured enthalpies on average without the coupling, and 0.03 below with it.", "The hull is built from a list of measured and predicted phases of these elements, in the same method. Most of those were relaxed by a learned potential and then loosely by DFT, which in a few left the potential's cell as it was.", "Without spin–orbit coupling, which lowers free atoms of Tl, Pb, Bi and Po, the cohesive energy is too high.", "The states at the Fermi level are averaged over about 0.1 eV.", "A label such as Se1 counts that element's sites, in the structure's order.", "The formation energy is relative to rhombohedral Bi, grey Sn and trigonal Se.", "Our list of phases has no other structure of this formula, so none was compared."], "values": {"formation_energy_eV_per_atom": -0.38, "energy_above_hull_meV_per_atom": 68, "cohesive_energy_eV_per_atom": 3.2, "band_gap_eV": 0.0, "states_at_fermi_level_per_eV_per_atom": 0.32, "unenhanced_sommerfeld_coefficient_mJ_per_K2_per_mol_of_atoms": 0.76, "density_g_per_cm3": 6.56, "volume_Å3_per_atom": 28.6, "magnetic_order": "none", "formation_energy_with_spin_orbit_eV_per_atom": -0.33, "band_gap_with_spin_orbit_eV": 0.0, "states_at_fermi_level_with_spin_orbit_per_eV_per_atom": 0.32, "dimensions_of_bonding": 3, "is_polar": false, "nearest_neighbours_Å": {"Sn–Se": 2.77, "Bi–Se": 2.83}, "neighbours": {"Bi": "6 Se at 2.83 to 3.09 Å [BiSe₆ octahedron, angles 79 to 96°]", "Sn": "6 Se at 2.77 to 2.93 Å [SnSe₆ octahedron, angles 85 to 96°]", "Se1": "3 Sn (2 at 2.77 and 1 at 2.87 Å) and 1 Bi at 3.09 Å", "Se2": "3 Bi (2 at 2.83 and 1 at 2.85 Å)", "Se3": "3 Sn (1 at 2.79 and 2 at 2.93 Å) and 2 Bi at 3.07 Å"}, "shortest_distances_of_other_pairs_Å": {"Sn–Sn": 3.78, "Bi–Sn": 3.85, "Bi–Bi": 3.95}, "lowest_mixture_of_other_formulas": [{"formula": "Bi2Se3", "space_group": "R-3m", "share_of_atoms": 0.5, "formation_energy_eV_per_atom": -0.439, "structure_is_from": "the Materials Project"}, {"formula": "SnSe2", "space_group": "P-3m1", "share_of_atoms": 0.3, "formation_energy_eV_per_atom": -0.443, "structure_is_from": "the Materials Project"}, {"formula": "SnSe", "space_group": "Pnma", "share_of_atoms": 0.2, "formation_energy_eV_per_atom": -0.478, "structure_is_from": "the Materials Project"}], "energy_above_that_mixture_meV_per_atom": 68}, "structure": {"cell": {"a": 6.82, "b": 4.047, "c": 10.481, "beta": 98.55}, "sites": [["Bi", "2e", 0.1452, 0.25, 0.1459], ["Sn", "2e", 0.2709, 0.25, 0.5159], ["Se", "2e", 0.5428, 0.25, 0.3316], ["Se", "2e", 0.745, 0.25, 0.0191], ["Se", "2e", 0.9463, 0.25, 0.6504]], "relaxed_in": "r²SCAN+rVV10", "before_relaxation": {"source": "a calculated one from the Alexandria database", "space_group": "P2_1/m", "cell": {"a": 7.02, "b": 4.091, "c": 10.676, "beta": 99.66}, "sites": [["Bi", "2e", 0.1373, 0.25, 0.1493], ["Sn", "2e", 0.2727, 0.25, 0.5162], ["Se", "2e", 0.534, 0.25, 0.3331], ["Se", "2e", 0.7496, 0.25, 0.0108], ["Se", "2e", 0.9499, 0.25, 0.6487]]}}, "notes_on_the_results": {"notes": ["Through its 6 Se, Bi shares a face with 1 Sn, edges with 4 Bi, and corners with 6 Sn. Through its 6 Se, Sn shares a face with 1 Bi, edges with 6 Sn, and corners with 6 Bi.", "No lower state came from starting with parallel or opposed spins."]}, "run_times": {"relaxation_and_ground_state": ["The learned potential PET-MAD, first guess at the structure, which DFT may not use (10 atoms): 16 s on 4 vCPUs (AMD EPYC).", "r²SCAN+rVV10 single point, 2 runs (10 atoms): 18 s (120 k-points, light settings) and 26 s (36 k-points, spin-polarised) on 4 vCPUs (AMD EPYC).", "r²SCAN+rVV10 single point, 10 runs: from 9 s (10 atoms, 140 k-points, light settings) to 21 s (20 atoms, 72 k-points, spin-polarised, light settings) on 16 vCPUs (AMD EPYC), summing to 2.5 min.", "r²SCAN+rVV10 relaxation (10 atoms, 144 k-points, 8 steps): 20 s on 16 vCPUs (AMD EPYC).", "r²SCAN+rVV10 single point with band energies (10 atoms, 150 k-points, bands at 241 k-points): 24 s on 16 vCPUs (AMD EPYC).", "r²SCAN+rVV10 single point with density of states (10 atoms, 72 k-points, 576-point k-mesh for the density of states): 10 s on 16 vCPUs (AMD EPYC).", "r²SCAN+rVV10+SOC single point with density of states (10 atoms, 72 k-points, 576-point k-mesh for the density of states): 34 s on 16 vCPUs (AMD EPYC).", "Together these used 67 vCPU-minutes."]}}